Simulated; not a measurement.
{"formula": "Sr2SnBiP", "space_group": "P2_1/m", "property": "large polarons", "method": {"name": "r²SCAN+rVV10, by Fröhlich's model and Feynman's solution of it, from the band masses, the Born charges and the vibrations at Γ, with the response to a field in r²SCAN", "program": "dft", "known_error": "In our tests on six simple semiconductors and halides, the electrons' coupling lay within 20% of the value that follows from measurements in five (listed by Devreese, arXiv:cond-mat/0004497) and was half of it in CuCl (whose measured phonon we took from memory), and holes, edges of d or f bands and compounds of Pb, Bi or Po weren't tested."}, "notes": ["Spin–orbit coupling is left out. Where an edge is made of the levels of Sn or Bi, other than s levels, it can change that carrier's mass severalfold, and the other values change with the mass.", "Masses are in electron masses, at the polar phonons' energy from each band edge, and α is the Fröhlich coupling. The model leaves out short-range forces, which can trap a carrier whatever its α.", "Here k is in the reciprocal vectors of the cell that is given.", "The remaining notes are on the crystal's structure and ground state.", "The ground state's two gaps alone don't show whether spin–orbit coupling has inverted the bands.", "Without spin–orbit coupling, the gap in r²SCAN+rVV10 of a compound of Pb, Bi or Po can be far wider than the real one, as it is in PbTe and Bi₂Te₃.", "With spin–orbit coupling a gap in r²SCAN+rVV10 is usually too narrow, unless the bands are inverted, so it needn't be nearer the real one than the gap without."], "caution": "Some of these results are doubtful; see the notes after them.", "structure": {"cell": {"a": 7.124, "b": 4.492, "c": 10.996, "beta": 105.62}, "sites": [["Sr", "2e", 0.1285, 0.25, 0.3648], ["Sr", "2e", 0.7746, 0.25, 0.0107], ["Sn", "2e", 0.3424, 0.25, 0.7804], ["Bi", "2e", 0.6381, 0.25, 0.3923], ["P", "2e", 0.0013, 0.25, 0.8238]], "relaxed_in": "r²SCAN+rVV10", "starting_structure": "a calculated one from the Alexandria database"}, "values": {"electron_frohlich_coupling": 0.346, "electron_polaron_binding_meV": 7.2, "electron_polaron_mass_m_e": 0.16, "hole_frohlich_coupling": null, "hole_polaron_binding_meV": null, "hole_polaron_mass_m_e": null, "mean_longitudinal_polar_phonon_meV": 20}, "ground_state": {"method": "r²SCAN+rVV10", "program": "dft", "energy_above_hull_meV_per_atom": 54, "magnetic_order": "none"}, "notes_on_the_results": {"notes": ["ε∞ is 10.98 and ε₀ is 15.9, and 1/ε∞ − 1/ε₀, as a mean over directions, is 0.0289. The longitudinal polar modes that screen most lie between 9 and 38 meV. One mean stands for them only roughly.", "Electrons, at the zone-boundary point k = (0.5, 0, 0): the conductivity mass is 0.15, and α uses ⟨√m⟩² = 0.18. Summed over the polar modes, α is 0.35, and with a mean phonon of 21 meV the length √(ħ/2mω) is 31.6 Å. The polaron is bound by 7.2 meV, and its mass is 0.16. With the band's anisotropy, the coupling is taken to add to the polaron's mass as α = 0.42 would in a round band. By direction and band, the masses run from about 0.075 to 0.72 or more, so one mass stands for them only roughly.", "Holes, at Γ: the conductivity mass is 0.90, and α uses ⟨√m⟩² = 0.95. Summed over the polar modes, α is 0.77, and with a mean phonon of 20 meV the length √(ħ/2mω) is 14.0 Å. The polaron is bound by 16.0 meV, and its mass is 1.0. None of these numbers for the holes counts as a value, since in r²SCAN+rVV10 another valley at a point near k = (0.21, 0.07, −0.38), or a flat stretch of the band, lies within 0.05 eV of their edge, and the model leaves that out.", "With so narrow a calculated gap, ε∞ and a light band's mass can be far off, and the polarons' values with them.", "Spin–orbit coupling may invert the bands, and these values, which leave it out, could then be far off."]}, "run_times": {"this_property": ["r²SCAN+rVV10 finite-difference Γ-point phonons with their ground state (10 atoms, 72 k-points): 1.7 min on 16 vCPUs (Intel Xeon).", "r²SCAN DFPT permittivity and Born charges with their ground state (10 atoms, 72 k-points, further k-points of its own for the field's response): 1.7 min on 16 vCPUs (Intel Xeon).", "r²SCAN+rVV10 single point with band energies, 2 runs (10 atoms, 72 k-points, bands at 105 k-points): 14 to 21 s each on 16 vCPUs (Intel Xeon).", "r²SCAN+rVV10 single point with band energies, 2 runs (10 atoms, 72 k-points, bands at 15 k-points): 22 to 24 s each on 4 vCPUs (Intel Xeon).", "Together these used 67 vCPU-minutes."]}}